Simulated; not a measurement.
{"formula": "Li4GeS4", "space_group": "Pnma", "property": "relaxed structure and ground state", "method": {"name": "LAK", "program": "VASP 6.6.1", "in_general": "The crystal is relaxed with density functional theory in VASP, a plane-wave PAW code, using LAK, a meta-GGA functional, with spin. DFT starts from a learned potential's guess (PET-MAD or PET-OMat) where that lies near the starting structure, and from the starting structure too where the guess goes far. A few collinear magnetic orders are tried wherever a moment survives, and the relaxation keeps the starting symmetry unless such an order lowers it. All this is at 0 K, for perfectly ordered crystals, without zero-point energy, spin–orbit coupling, a Hubbard U or long-range dispersion forces. VASP gives the energies, forces and stresses, and our own optimiser moves the atoms and the cell, with the stress corrected for the finite cutoff."}, "values": {"volume_Å3_per_atom": 19.03, "density_g_per_cm3": 2.22, "formation_energy_eV_per_atom": -1.226, "band_gap_eV": 3.21, "least_direct_gap_eV": 3.28, "magnetic_order": "none"}, "structure": {"cell": {"a": 14.085, "b": 7.775, "c": 6.255}, "sites": [["Li", "4a", 0, 0, 0], ["Li", "4c", 0.0871, 0.25, 0.3738], ["Li", "8d", 0.1788, 0.503, 0.8174], ["Ge", "4c", 0.4104, 0.25, 0.8508], ["S", "4c", 0.0622, 0.25, 0.7653], ["S", "4c", 0.4126, 0.25, 0.2062], ["S", "8d", 0.1564, 0.5131, 0.2179]], "relaxed_in": "LAK", "starting_structure": "a measured one from the Crystallography Open Database", "before_relaxation": {"space_group": "Pnma", "cell": {"a": 14.034, "b": 7.755, "c": 6.15}, "sites": [["Li", "4a", 0, 0, 0], ["Li", "4c", 0.0873, 0.25, 0.3685], ["Li", "8d", 0.1768, 0.5027, 0.8003], ["Ge", "4c", 0.4108, 0.25, 0.8506], ["S", "4c", 0.061, 0.25, 0.7685], ["S", "4c", 0.4129, 0.25, 0.2034], ["S", "8d", 0.1572, 0.5149, 0.2242]]}}, "measured": ["Measured at an unlisted temperature: a = 14.034 Å, b = 7.755 Å and c = 6.150 Å (Solid State Ionics 154, 789, 2002; COD 1531922). The relaxed volume is 2.3% larger. In the measured cell, the relaxed fractional coordinates put every atom within 0.11 Å of its measured place."], "notes_on_the_results": {"notes": ["Relaxed Li₄GeS₄: space group Pnma, 36 atoms in the primitive cell, 19.03 Å³ per atom, 2.22 g/cm³", "Neighbours: Li1 has 6 S (4 at 2.59 and 2 at 2.94 Å) and 2 Li at 2.77 Å [LiS₆ octahedron, uneven bonds, angles 87 to 93°]. Li2 and Li3 have 4 S at 2.41 to 2.58 Å [LiS₄, with angles of 93 to 123°]. Ge has 4 S (1 at 2.22, 2 at 2.23 and 1 at 2.26 Å) [GeS₄ tetrahedron]. S1 has 1 Ge at 2.26 Å and 5 Li (1 at 2.47, 2 at 2.58 and 2 at 2.59 Å). S2 has 1 Ge at 2.22 Å and 5 Li (2 at 2.41, 1 at 2.51 and 2 at 2.94 Å). S3 has 1 Ge at 2.23 Å and 4 Li at 2.41 to 2.59 Å. The shortest Li–Ge distance is 3.03 Å.", "Formation energy: −1.226 eV per atom, from bcc Li (space group Im-3m), Ge (space group Fd-3m) and orthorhombic S₈ (space group Fddd).", "Magnetism: no moments survive from a start with parallel spins.", "Band gap (LAK): 3.21 eV, indirect, from Γ to a point near k = (0, 0, 0.33). The least direct gap is 3.28 eV, at Γ. Here k is in the reciprocal axes of the conventional cell."]}, "run_times": {"this_calculation": ["The learned potential PET-MAD, first guess at the structure, which DFT may not use (36 atoms): 14 s on 4 vCPUs (Intel Xeon).", "VASP, LAK single point (36 atoms, 8 k-points, spin-polarised, light settings): 16 min on 4 vCPUs (AMD EPYC).", "VASP, LAK single point (36 atoms, 36 k-points): 8.4 min on 16 vCPUs (Intel Xeon).", "The learned potential PET-OMat, finite-difference Hessian to precondition DFT's relaxation (36 atoms): 8 s on 4 vCPUs (Intel Xeon).", "VASP, LAK relaxation (36 atoms, 8 k-points, 6 steps): 19 min on 16 vCPUs (Intel Xeon).", "VASP, LAK single point with band energies (36 atoms, 18 k-points, bands at 61 k-points): 28 min on 16 vCPUs (Intel Xeon).", "Together these used 16 vCPU-hours."]}}